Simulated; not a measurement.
{"formula": "Sr2BiFeO5", "space_group": "Cmc2_1", "property": "altermagnetism and spin splitting", "method": {"name": "r²SCAN+U (U = 2.5 eV on Fe)", "program": "dft", "known_error": "Its classing of a given order agreed with a second analysis for all 137 antiferromagnets in our tests, so it is as sure as the calculated order and structure."}, "notes": ["The values leave out spin–orbit coupling.", "The remaining notes are on the crystal's structure and ground state.", "In our tests on oxides, the gap in r²SCAN with a U missed measured ones by 0.5 eV on average, and was about as often too wide as too narrow.", "r²SCAN+U can choose the wrong magnetic order, or give one to a crystal that really has none."], "structure": {"cell": {"a": 3.505, "b": 13.879, "c": 11.608}, "sites": [["Sr", "4a", 0, 0.0863, 0], ["Sr", "4a", 0, 0.1598, 0.3062], ["Bi", "4a", 0, 0.1955, 0.5839], ["Fe", "4a", 0, 0.4617, 0.243], ["O", "4a", 0, 0.0051, 0.6862], ["O", "4a", 0, 0.2621, 0.9541], ["O", "4a", 0, 0.3266, 0.2209], ["O", "4a", 0, 0.3377, 0.6413], ["O", "4a", 0, 0.4918, 0.8919]], "relaxed_in": "r²SCAN+U (U = 2.5 eV on Fe)", "starting_structure": "a calculated one from the Alexandria database"}, "values": {"is_altermagnet": false, "largest_spin_moment_within_a_sphere_μB": 3.67, "best_other_order_less_best_altermagnet_meV_per_magnetic_atom": -97}, "ground_state": {"method": "r²SCAN+U", "program": "dft", "energy_above_hull_meV_per_atom": 78, "magnetic_order": "antiferromagnetic"}, "notes_on_the_results": {"notes": ["In the calculated order, spins are opposed in all of the Fe–Fe pairs at 3.51 Å. The real crystal's pattern can be another.", "It isn't an altermagnet, since a translation takes one spin's atoms to the other's, which makes the two spins' bands the same at every k-point. Of the orders that were searched, the best altermagnet lies 97 meV per Fe higher. That compares the best order of each sort on the structure and k-points of the search's rougher runs, and so leaves out what each gains by relaxing."]}}